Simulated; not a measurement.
{"formula": "CaMn2P2", "space_group": "P-3m1", "property": "surface energy and band edges", "of": {"face": "(1 0 -1 0)", "termination": "MnP, with Ca at 1.17 Å beneath it as cut"}, "method": {"name": "r²SCAN on a slab, with HSE06 for the band edges that are marked so", "program": "dft", "known_error": "Magnets with a gap are untested, and on ten faces of other crystals ionisation energies were on average 0.8 eV too low in r²SCAN and 0.4 eV off in HSE06, and up to 1.7 and 1.1 too low."}, "notes": ["The slab was started in the crystal's magnetic order, and no other was tried at the face.", "The band edges are the crystal's own, and leave out the face's states in the gap.", "The moments are sizes, for each element's outermost atoms, however deep those lie. Each is within a sphere whose radius is about 0.4 of its atom's shortest bond, so a change in that bond at the face changes the value by that alone.", "The cut breaks 14.5 Mn–P (2.44 to 2.47 Å), 7.2 Ca–P (2.97 Å) and 7.2 Mn–Mn (2.88 to 2.95 Å) bonds per nm², for the two new faces together.", "The slab's atoms weren't shaken in DFT, so any distortion that orders the orbitals at the face may have been missed. In our tests with a U on six faces whose ions have a choice of orbitals, shaking lowered two surface energies, by 12 and 23%.", "The slab is bare and stoichiometric. A learned potential (PET-OMat) chose its cut and starting positions, from which r²SCAN relaxed it, with its middle held. A reconstruction may have been missed.", "The remaining notes are on the crystal's structure and ground state.", "r²SCAN can choose the wrong magnetic order, or give one to a crystal that really has none."], "caution": "Some of these results are doubtful; see the notes after them.", "values": {"surface_energy_J_per_m2": 1.3, "ionisation_energy_eV": 4.88, "electron_affinity_eV": 3.98, "ionisation_energy_hse06_eV": 5.3, "electron_affinity_hse06_eV": 3.77, "gap_at_face_eV": 0.61, "filled_surface_states_above_valence_top_eV": 0.29, "tensile_surface_stress_averaged_over_directions_N_per_m": 0.9, "outer_atoms_move_out_from_slab_middle_A": {"Mn": -0.63, "P": -0.15}, "moment_within_spheres_of_topmost_atoms_μB": {"Mn": 3.99}, "their_moment_within_spheres_in_the_crystal_μB": {"Mn": 3.84}}, "structure": {"cell": {"a": 4.05, "c": 6.836}, "sites": [["Ca", "1a", 0, 0, 0], ["Mn", "2d", "1/3", "2/3", 0.3737], ["P", "2d", "1/3", "2/3", 0.734]], "relaxed_in": "r²SCAN", "starting_structure": "a calculated one from the Materials Project", "slab": {"atoms": 60, "thickness_A": 21.1, "surface_cell": {"a": 8.08, "b": 7.94, "gamma": 59.4}}}, "ground_state": {"method": "r²SCAN", "program": "dft", "energy_above_hull_meV_per_atom": 0, "magnetic_order": "antiferromagnetic"}, "notes_on_the_results": {"notes": ["Relaxing forms new Mn–P bonds of 2.46 Å in place of severed ones.", "It moves Mn atoms by up to 2.3 Å, so the values are of a face that has rearranged, and may no longer end as it was cut.", "The remaining notes are on the crystal's structure and ground state.", "In its magnetic order, a distortion strains the crystal by up to 0.3% and shifts atoms by up to 0.03 Å, which is averaged out in the structure that is given.", "Without a U, the gap in r²SCAN of a compound with moments on an open d shell can be several times too narrow."]}, "run_times": {"this_property": ["The learned potential PET-OMat, first guess at the structure, which DFT may not use (20 atoms): 9 s on 4 vCPUs (Intel Xeon).", "The learned potential PET-OMat, screening and relaxations of candidate slabs, 4 runs: from 35 s (at most 96 atoms, 1 face) to 2.5 min (at most 96 atoms, 8 faces) on 16 vCPUs (Intel Xeon), summing to 6.4 min.", "r²SCAN relaxation in a fixed cell, 6 runs (spin-polarised, cell with vacuum): from 52 s (40 atoms, 9 k-points, 8 steps) to 2.2 min (120 atoms, 6 k-points, 3 steps) on 16 vCPUs (AMD EPYC), summing to 8.4 min.", "r²SCAN single point, 15 runs (spin-polarised): from 13 s (20 atoms, 80 k-points) to 4.8 min (60 atoms, 56 k-points, cell with vacuum) on 16 vCPUs (AMD EPYC), summing to 22 min.", "r²SCAN single point with band energies, 4 runs (spin-polarised): from 13 s (20 atoms, 50 k-points, bands at 1 k-point) to 6.2 min (120 atoms, 8 k-points, bands at 14 k-points, cell with vacuum) on 16 vCPUs (AMD EPYC), summing to 14 min.", "r²SCAN single point with band energies (20 atoms, 3×3×3 k-mesh, bands at 1 k-point, spin-polarised): 18 s on 4 vCPUs (AMD EPYC).", "HSE06 single point with band energies (20 atoms, 3×3×3 k-mesh, bands at 4 k-points, spin-polarised): 83 s on 16 vCPUs (AMD EPYC).", "HSE06 single point, 2 runs (40 atoms, 6 k-points, spin-polarised, cell with vacuum): 54 to 73 min each on 16 vCPUs (AMD EPYC).", "HSE06 single point (80 atoms, 4 k-points, spin-polarised, cell with vacuum): 2.0 h on 32 vCPUs (AMD EPYC).", "Together these used 111 vCPU-hours.", "These runs were for 4 cuts of its faces together."]}}